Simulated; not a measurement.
{"formula": "CsLiSO3·2H2O", "space_group": "Cm", "property": "orbital make-up of the electronic states", "method": {"name": "r²SCAN, with Löwdin's projections of the states", "program": "our DFT code", "known_error": "In our tests on 61 crystals, our DFT code and VASP agreed within 0.05 eV on a centre and 1 point on a share nine times in ten, but another choice of orbitals often changes a share by 10 to 60% of itself, and typically moves a centre by 0.1 eV, or by 0.3 for an early metal's d and 0.7 for a metal's p."}, "notes": ["Our DFT code projects the states on free atoms' orbitals, made orthogonal by Löwdin's method, and our own script averages over energy, so counts and shares are approximate.", "A shell's centre is the mean energy of the middle 80% of its filled states, over all its element's atoms, and its marks are the means around their 10% and 90% points. Its count includes its share of the bonds, so a formally empty shell has one too.", "What a shell has below the lowest energy that is counted, as in the 2s bands of N, O and F, is left out, so its count can be short.", "Energies are from the valence-band top, and states are counted down to −12 eV, or −17 for Cs 5p. A shell may have gaps between its marks, so its centre is a mean and needn't be a level. Weight in a distant band can pull a mark far out, and the centre too.", "The shares of the highest filled and the lowest empty state are means over any states that are degenerate with them. Those within 0.3 eV can differ, since a flatter band nearby can outweigh that state.", "The empty d shell of Cs isn't projected on, so the other atoms' shares take in part of that weight.", "These states are calculated without spin–orbit coupling, which would split Cs 5p.", "The remaining notes are on the crystal's structure and ground state.", "The gap in r²SCAN is typically 20 to 30% too narrow, by our tests."], "caution": "Some of these results are doubtful; see the notes after them.", "values": {"filled_shells": {"Cs 5p": {"electrons_per_atom": 6.0, "centre_eV": -7.2, "lower_mark_eV": -7.4, "upper_mark_eV": -6.4}, "H 1s": {"electrons_per_atom": 0.4, "centre_eV": -7.74, "lower_mark_eV": -9.0, "upper_mark_eV": -4.6}, "S 3p": {"electrons_per_atom": 2.1, "centre_eV": -5.06, "lower_mark_eV": -7.3, "upper_mark_eV": -0.2}, "O 2p": {"electrons_per_atom": 5.0, "centre_eV": -3.84, "lower_mark_eV": -7.9, "upper_mark_eV": -1.3}}, "shares_within_0.3_eV_of_the_valence_band_top_percent": {"O 2p": 58, "S 3p": 21, "H 1s": 2, "the rest": 20}, "shares_within_0.3_eV_of_the_conduction_band_bottom_percent": {"S 3p": 12, "O 2p": 9, "H 1s": 5, "the rest": 74}, "shares_of_the_highest_filled_state_percent": {"O 2p": 59, "S 3p": 20, "H 1s": 1, "the rest": 19}, "shares_of_the_lowest_empty_state_percent": {"S 3p": 8, "O 2p": 6, "H 1s": 3, "the rest": 82}}, "structure": {"cell": {"a": 11.914, "b": 5.655, "c": 4.766, "beta": 108.67}, "sites": [["Cs", "2a", 0, 0, 0], ["Li", "2a", 0.3216, 0, 0.3788], ["H", "2a", 0.5413, 0, 0.4515], ["H", "2a", 0.5417, 0, 0.7859], ["H", "4b", 0.2363, 0.1347, 0.7816], ["S", "2a", 0.7405, 0, 0.2804], ["O", "2a", 0.2247, 0, 0.6454], ["O", "2a", 0.4903, 0, 0.5781], ["O", "2a", 0.6044, 0, 0.1691], ["O", "4b", 0.2763, 0.2841, 0.1341]], "relaxed_in": "r²SCAN", "starting_structure": "a measured one from the Crystallography Open Database"}, "ground_state": {"method": "r²SCAN", "program": "our DFT code", "energy_above_hull_meV_per_atom": 45, "magnetic_order": "none"}, "notes_on_the_results": {"notes": ["The highest energy at which Cs 5p holds most of the states is −6.92 eV, and the next band begins 0.30 eV above that.", "The rest of the states lies in shells that aren't named, such as most elements' outer s, or in no orbital, as between the atoms. At the conduction-band bottom it is so large that the named shells are a poor description. Most metals' empty p shells aren't projected on, so their neighbours' counts and shares take in part of that weight."]}, "run_times": {"this_property": ["Our DFT code, r²SCAN single point with density of states (12 atoms, 150 k-points, 1,452-point k-mesh for the density of states): 27 s on 16 vCPUs (AMD EPYC)."]}}